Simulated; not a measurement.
{"formula": "BiOCl", "space_group": "P4/nmm", "property": "large polarons", "method": {"name": "r²SCAN+rVV10, by Fröhlich's model and Feynman's solution of it, from the band masses, the Born charges and the vibrations at Γ, with the response to a field in r²SCAN", "program": "dft", "known_error": "In our tests on six simple semiconductors and halides, the electrons' coupling lay within 20% of the value that follows from measurements in five (listed by Devreese, arXiv:cond-mat/0004497) and was half of it in CuCl (whose measured phonon we took from memory), and holes, edges of d or f bands and compounds of Pb, Bi or Po weren't tested."}, "notes": ["Spin–orbit coupling is left out. Where an edge is made of the levels of Bi, other than s levels, it can change that carrier's mass severalfold, and the other values change with the mass.", "Masses are in electron masses, at the polar phonons' energy from each band edge, and α is the Fröhlich coupling. The model leaves out short-range forces, which can trap a carrier whatever its α.", "Here k is in the reciprocal vectors of the cell that is given.", "The remaining notes are on the crystal's structure and ground state.", "Without spin–orbit coupling, a wide gap in r²SCAN+rVV10 of an oxide of Bi is typically within about 10% of the measured edge of absorption.", "With spin–orbit coupling a gap in r²SCAN+rVV10 is usually too narrow, so it needn't be nearer the real one than the gap without."], "structure": {"origin_choice": 2, "cell": {"a": 3.887, "c": 7.377}, "sites": [["Bi", "2c", 0.25, 0.25, 0.17], ["O", "2a", 0.75, 0.25, 0], ["Cl", "2c", 0.25, 0.25, 0.6492]], "relaxed_in": "r²SCAN+rVV10", "starting_structure": "a measured one from the Crystallography Open Database"}, "values": {"electron_frohlich_coupling": 1.76, "electron_polaron_binding_meV": 70, "electron_polaron_mass_m_e": 0.5, "hole_frohlich_coupling": 3.25, "hole_polaron_binding_meV": 131, "hole_polaron_mass_m_e": 2.6, "mean_longitudinal_polar_phonon_meV": 39}, "ground_state": {"method": "r²SCAN+rVV10", "program": "dft", "energy_above_hull_meV_per_atom": 0, "magnetic_order": "none"}, "notes_on_the_results": {"notes": ["ε∞ is 5.57 and ε₀ is 41.2, and 1/ε∞ − 1/ε₀, as a mean over directions, is 0.152. The longitudinal polar modes that screen most lie between 22 and 64 meV.", "Electrons, at Z: the conductivity mass is 0.36, and α uses ⟨√m⟩² = 0.37. Summed over the polar modes, α is 1.76, and with a mean phonon of 39 meV the length √(ħ/2mω) is 16.3 Å. The polaron is bound by 70.4 meV, and its mass is 0.50.", "Holes, at a point near k = (0.41, 0, 0.48): the conductivity mass is 1.1, and α uses ⟨√m⟩² = 1.2. Summed over the polar modes, α is 3.25, and with a mean phonon of 39 meV the length √(ħ/2mω) is 8.9 Å. The polaron is bound by 131 meV, and its mass is 2.6. With the band's anisotropy, the coupling is taken to add to the polaron's mass as α = 3.96 would in a round band. By direction and band, the masses run from about 0.59 to 4.6 or more, so one mass stands for them only roughly."]}, "run_times": {"this_property": ["r²SCAN+rVV10 finite-difference Γ-point phonons with their ground state (6 atoms, 72 k-points): 21 s on 4 vCPUs (AMD EPYC).", "r²SCAN DFPT permittivity and Born charges with their ground state (6 atoms, 72 k-points, further k-points of its own for the field's response): 16 s on 4 vCPUs (AMD EPYC).", "r²SCAN+rVV10 single point with band energies, 5 runs (6 atoms, 72 k-points): from 6 s (bands at 6 k-points) to 15 s (bands at 197 k-points) on 4 vCPUs (AMD EPYC), summing to 44 s.", "Together these used 5.4 vCPU-minutes."]}}